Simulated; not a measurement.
{"formula": "Pt2AgGe4", "space_group": "C2/m", "property": "relaxed structure and formation energy", "method": {"name": "r²SCAN", "program": "dft", "known_error": "On alloys and other crystals with few anions or none in our tests, it missed measured formation enthalpies by 0.05 eV per atom and volumes by 1.5% on average. Its competing phases and elements may have used any of our builds. Put on one zero, their energies agreed within 0.13 meV per atom in nine of ten, but about one magnetic run in fifty ended in another state."}, "notes": ["A learned potential took the relaxation's first steps, and DFT finished it. No distortion of lower symmetry was looked for, except any that an order of spins or orbitals brings, so the crystal may be unstable against one.", "The values with spin–orbit coupling rest on a further run, with no atom moved. All the others leave it out.", "The hull is built from a list of measured and predicted phases of these elements, in the same method. Most of those were relaxed by a learned potential and then loosely by DFT, which in a few left the potential's cell as it was.", "In our tests the cohesive energies of 22 transition metals missed by 0.4 eV per atom on average, and a compound carries its elements' errors in proportion.", "The states at the Fermi level are averaged over about 0.1 eV.", "A label such as Ge1 counts that element's sites, in the structure's order.", "The formation energy is relative to fcc Pt, fcc Ag and diamond Ge.", "Our list of phases has no other structure of this formula, so none was compared."], "structure": {"cell": {"a": 7.134, "b": 4.108, "c": 9.208, "beta": 105.24}, "sites": [["Pt", "4i", 0.1014, 0, 0.3073], ["Ag", "2a", 0, 0, 0], ["Ge", "4i", 0.1993, 0, 0.5979], ["Ge", "4i", 0.3919, 0, 0.181]], "relaxed_in": "r²SCAN", "before_relaxation": {"source": "a calculated one from the Alexandria database", "space_group": "C2/m", "cell": {"a": 7.276, "b": 4.106, "c": 9.384, "beta": 106.58}, "sites": [["Pt", "4i", 0.0922, 0, 0.3074], ["Ag", "2a", 0, 0, 0], ["Ge", "4i", 0.2017, 0, 0.598], ["Ge", "4i", 0.3787, 0, 0.1791]]}}, "values": {"formation_energy_eV_per_atom": -0.187, "energy_above_hull_meV_per_atom": 105, "cohesive_energy_eV_per_atom": 4.44, "band_gap_eV": 0.0, "states_at_fermi_level_per_eV_per_atom": 0.33, "unenhanced_sommerfeld_coefficient_mJ_per_K2_per_mol_of_atoms": 0.78, "density_g_per_cm3": 10.06, "volume_Å3_per_atom": 18.6, "magnetic_order": "none", "formation_energy_with_spin_orbit_eV_per_atom": -0.179, "band_gap_with_spin_orbit_eV": 0.0, "states_at_fermi_level_with_spin_orbit_per_eV_per_atom": 0.33, "dimensions_of_bonding": 3, "is_polar": false, "nearest_neighbours_Å": {"Pt–Ge": 2.52, "Pt–Ag": 2.73}, "neighbours": {"Pt": "7 Ge (3 at 2.52, 1 at 2.58 and 3 at 2.63 Å) and 1 Ag at 2.73 Å", "Ag": "2 Pt at 2.73 Å and 6 Ge (2 at 2.85 and 4 at 2.88 Å)", "Ge1": "4 Pt (3 at 2.52 and 1 at 2.58 Å) and 6 Ge at 2.94 to 3.09 Å", "Ge2": "3 Pt at 2.63 Å, 3 Ag (1 at 2.85 and 2 at 2.88 Å) and 3 Ge (2 at 3.08 and 1 at 3.09 Å)"}, "lowest_mixture_of_other_formulas": [{"formula": "Pt2Ge3", "space_group": "Pnma", "share_of_atoms": 0.714, "formation_energy_eV_per_atom": -0.408, "structure_is_from": "the Materials Project"}, {"formula": "Ag", "share_of_atoms": 0.143}, {"formula": "Ge", "share_of_atoms": 0.143}], "energy_above_that_mixture_meV_per_atom": 105}, "notes_on_the_results": {"notes": ["The crystal's structure is within 0.1 Å of space group R-3m.", "No lower state came from starting with parallel spins."]}, "run_times": {"relaxation_and_ground_state": ["The learned potential PET-MAD, first guess at the structure, which DFT may not use (7 atoms): 10 s on 4 vCPUs (AMD EPYC).", "r²SCAN single point, 4 runs (7 atoms): from 7 s (240 k-points, light settings) to 30 s (240 k-points, spin-polarised, light settings) on 4 vCPUs, summing to 67 s.", "r²SCAN relaxation, 2 runs (7 atoms): 9 s (288 k-points, 8 steps) and 25 s (720 k-points, 6 steps) on 16 vCPUs.", "r²SCAN single point with band energies (7 atoms, 400 k-points, bands at 418 k-points): 12 s on 16 vCPUs (Intel Xeon).", "r²SCAN single point with density of states (7 atoms, 144 k-points, 1,152-point k-mesh for the density of states): 8 s on 16 vCPUs (AMD EPYC).", "r²SCAN+SOC single point with density of states (7 atoms, 144 k-points, 1,152-point k-mesh for the density of states): 46 s on 16 vCPUs (Intel Xeon).", "Together these used 32 vCPU-minutes."]}}